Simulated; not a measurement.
{"what": "the C 1s and O 1s XPS lines at a defect", "defect": "one of the stack's own C–C bonds", "place": "1.1 Å into the 4H-SiC from interface 1, the Si face, (0001), of 4H-SiC under SiO₂", "stack": "SiO₂ on the polar faces of 4H-SiC (model 4)", "model": "The clean cell has 280 atoms and is 11.1 × 11.1 Å in the plane. It repeats 15 Å of 4H-SiC and 11 Å of amorphous SiO₂, with no vacuum. In the plane the 4H-SiC has r²SCAN's lattice constant (a = 3.078 Å). The film is one small, fully bonded network of about 2.3 g/cm³, which stands in for the glass. Interface 1 has 11 Si–O bonds to the film, with one C adatom on a hollow between three Si (the H3 site) and one C atom on a Si site of the top plane. Interface 2 has six C–Si and three C–O bonds to the film. The cell is one of 48 networks that were annealed by switching bonds under a model of springs, with eight H atoms on chosen sorts of site. The learned potential PET-MAD relaxed the lowest, and r²SCAN chose among eight for a low energy, a clean gap, a small field in the channel and a usual density. The cell was aged until 47 anneals and pushes with PET-MAD proposed nothing that r²SCAN put 0.01 eV lower. r²SCAN then relaxed its atoms and its period. A real interface has many local structures, and this is only one.", "method": "XPS binding energies by ΔSCF in VASP 6.6.1, with plane waves to 420 eV and PAW potentials, in the screened hybrid HSE06, the meta-GGA r²SCAN and the GGA PBEsol, each self-consistent. A binding energy is the total energy with one core electron taken from one atom, less the ground state's, with the atoms held. The valence electrons relax about the hole. The hole is spherical and has no spin, and the other core electrons are frozen, so there are no multiplets, spin–orbit splittings, satellites or widths. The structures were relaxed beforehand in our DFT code's HSE06. The runs have the one k-point (¼, ¼, ¼). The electron leaves the cell, and the hole's periodic images are removed by this study's own solution of Komsa and Pasquarello's model, with the layers' calculated optical permittivities. That leaves a lone hole at its nearest interface, with the thick layer on each side going on for ever, and with any layer of under 8.5 Å between them as it is. No layer has free carriers. The defect has the lowest form that a search found near its site, from starts that were built by rule or proposed by learned potentials. It's named as it was built, and its bonds show what it became. Only a few of the added and near atoms have a hole. Most near ones were picked for a bond to an added atom or for the largest change of their potential in our DFT code, so they aren't typical. Each charge has the spin that a search for lower electronic states found in our DFT code, and keeps it with the hole. Of the charges that stayed at the defect, those given are up to three that HSE06 has lowest as the Fermi level crosses the gap of 4H-SiC, with the one at its top, and the neutral one of a bare O vacancy. None under −4 was tried, and those over +4 only for some impurities and added protons. The defect's own images are removed by that model too, with static permittivities, and its cell is lined up with the clean stack at the far atoms. The PAW files are C, H, O and Si_GW. VASP's warning from BRMIX comes once, as a charged cell's run starts from neutral atoms' densities, and is harmless there. Where mixing didn't settle, a run went on by direct minimisation, and any error from FEXCP is that first try's.", "known_errors": "Against measurements, this study's HSE06 values (r²SCAN's at metals) were off on average by 0.32 eV (28.4%) in 55 shifts of atoms at interfaces or defects (with the right sign in 50 of the 51 of 0.3 eV or more), 0.33 eV (12.1%) in 16 shifts between layers (with the right sign in 16 of the 16 of 0.3 eV or more) and 0.42 eV (42% of a typical shift of 1 eV) in 38 lines counted from another element's or from a metal's Fermi level. Our marks are 25% with nine right signs in ten for each of the first two groups, and 0.5 eV for the third. By those, the first misses. Without GeO₂'s values, whose miss led us to change Ge's PAW file, the first group was 0.29 eV (26.6%) off, and the first misses. 49 more measured values have no calculated one. A measured peak's assignment to a bonding is itself often inferred, and some were measured on another shell, as Ga's and Ge's 3d. Of the shifts in the first two groups, O's 12 were 0.50 eV (32.1%) off. As a test of the frozen core, HSE06's shifts between gas molecules were set against all-electron ΔSCF in PySCF: C 1s was, on average over 6 shifts, 0.09 eV (2%) off, mostly too large; O 1s was, on average over 15 shifts, 0.02 eV (1%) off. In r²SCAN, a cell of twice the area moved six shifts in three clean stacks by up to 0.04 eV (4% of a shift of 1 eV), and a 4 × 4 mesh of k-points by up to 0.01. A shift between two layers includes this model's interface dipole. Its error can only be judged from the band offsets, which have the functional's own error too. In our DFT code's HSE06 its barrier for holes from 4H-SiC into amorphous SiO₂, at its (0001) face, is 0.30 eV (11%) under the median of 4 laboratories' measurements, which span 1.1 eV. Over this study's defects the size checks average 0.02, 0.03 and 0.07 eV at charges 0, ±1 and ±2 (about 9, 3 and 6% of the initial-state changes), though far-reaching forms have none. At ±3 and ±4, where few have one, the correction for the defect's images averages 0.4 eV (25%). No higher charge has one, so those are the least sure. ", "notes": ["With the defect in charge +2, the stack's own bond C169–H183 has broken.", "No value is given where it wasn't run, as r²SCAN's hole had drawn electrons into an empty level. That is so in HSE06 for C169 in charge +2.", "No value is given where the hole pulls an empty level under the filled ones, and draws electrons into it, which sudden photoemission need not do. That is so in r²SCAN and PBEsol for C169 in charge +2.", "A hole and its periodic images can pull an empty level under the filled ones, and the lowest state then has electrons in that level, which sudden photoemission need not put there. Where that happened or was likely, or the run didn't settle, the value is instead that of the state which direct minimisation reaches from the ground state's orbitals, with no empty bands, of which VASP warns. That is so in r²SCAN and PBEsol for C155 in charge +2."], "conventions": "A shift is positive where the binding energy is higher, and counts from a layer's mean line in the clean stack: C 1s from that of the 4H-SiC and O 1s from that of the amorphous SiO₂. A mean line is that of the layer's regular inner atoms, with their mean initial state and the mean screening of up to three of them. A shift's initial-state part is that of the core's Kohn–Sham level in the ground state, and its final-state part is the rest, which comes from how the hole is screened. Each binding energy is calculated as a difference from the same line in a gas, and put on an absolute scale by the measured C 1s at 290.91 eV in CH₄ (as given in Huang, J. Chem. Theory Comput., 20, 7990, 2024) and O 1s at 539.9 eV in H₂O (as given in Huang, J. Chem. Theory Comput., 20, 7990, 2024). A shift uses no measured value. The valence edge of 4H-SiC is its bulk's, at the layer's middle in the clean stack, in each functional's own bands, and a crystal's includes spin–orbit coupling. Its distance from this cell's last filled level is our DFT code's, with r²SCAN's for PBEsol. A measurement from the Fermi level is higher by that level's height over the edge. An IAO charge is an atom's charge in our DFT code's intrinsic atomic orbitals, in HSE06, without the hole. Atoms keep their numbers in the clean stack. A depth counts from the plane that divides two layers, which an interface's own atoms can lie on either side of. Interface 1 is the Si face, (0001), of 4H-SiC under SiO₂. Interface 2 is the C face, (000-1), of 4H-SiC under SiO₂. Added atoms follow the last. A change is an atom's binding energy with the defect, less its own in the clean stack. Places in Å count from the defect's centre, with z across the layers. In the model of the images the defect is three Gaussian charges of either sign, at that centre and 4 Å above and below it, which add up to its own and are fitted to the far atoms' levels. A size check is what a cell of twice the area, relaxed again, would add to a line's initial-state part, going by the potential at that atom in our DFT code's HSE06. The values don't include it.", "mean_lines_of_the_clean_stack": [{"line": "C 1s", "layer": "4H-SiC", "inner_atoms": 60, "of_which_a_hole_counts_in_the_mean": 1, "shift_eV": "the zero", "C 1s binding energy from the valence edge of 4H-SiC, eV": {"HSE06": 281.5, "r²SCAN": 281.8, "PBEsol": 282.25}, "standard_deviation_of_their_initial_state_shifts_in_PBEsol_eV": 0.08, "slope_of_the_layer's_initial_state_shifts_along_z_in_PBEsol_eV_per_nm": -0.07, "part of the line that is screening by the other layers, in the continuum model, eV": 0.04}, {"line": "O 1s", "layer": "amorphous SiO₂", "inner_atoms": 28, "of_which_a_hole_counts_in_the_mean": 3, "shift_eV": "the zero", "O 1s binding energy from the valence edge of 4H-SiC, eV": {"HSE06": 530.92, "r²SCAN": 531.39, "PBEsol": 531.63}, "standard_deviation_of_their_initial_state_shifts_in_PBEsol_eV": 0.15, "slope_of_the_layer's_initial_state_shifts_along_z_in_PBEsol_eV_per_nm": 0.05, "part of the line that is screening by the other layers, in the continuum model, eV": -0.19}], "the_same_atoms_in_the_clean_stack": [{"atom": "C169", "place": "0.9 Å into the 4H-SiC from interface 1", "bonds_angstrom": {"H183": 1.092, "C152": 1.638, "C153": 1.638, "C155": 1.641}, "iao_charge": -0.1, "C 1s shift, eV": {"HSE06": 2.77, "r²SCAN": 2.78, "PBEsol": 2.57}, "parts_of_PBEsol's_shift_eV": {"initial_state": 2.16, "final_state": 0.41}}, {"atom": "C155", "place": "1.3 Å into the 4H-SiC from interface 1", "bonds_angstrom": {"C169": 1.641, "Si173": 1.91, "Si140": 1.923, "Si172": 1.94}, "iao_charge": -0.79, "C 1s shift, eV": {"HSE06": 0.75, "r²SCAN": 0.73, "PBEsol": 0.7}, "parts_of_PBEsol's_shift_eV": {"initial_state": 0.6, "final_state": 0.1}}, {"atom": "O233", "place": "0.9 Å into the amorphous SiO₂ from interface 1", "bonds_angstrom": {"Si208": 1.632, "Si173": 1.64}, "bond_angles_degrees": [131], "iao_charge": -0.91, "O 1s shift, eV": {"HSE06": -0.88, "r²SCAN": -0.85, "PBEsol": -0.88}, "parts_of_PBEsol's_shift_eV": {"initial_state": -0.24, "final_state": -0.64}}], "with_the_defect": [{"charge": "+2", "net_spin_moment_mu_B": 0, "Fermi levels at which our DFT code's HSE06 has it lowest of the charges that stayed at the defect, in eV over the valence edge of 4H-SiC where that layer comes nearest, in a gap of 3.13 eV": [0.0, 0.09], "place": "1.2 Å into the 4H-SiC from interface 1", "new_bonds_angstrom": {"H183–O233": 1.01}, "broken_bonds_angstrom": {"C169–H183": 3.55}, "atoms_with_a_hole": [{"atom": "C169", "which": "0.8 Å from the defect's centre", "place": "1.2 Å into the 4H-SiC from interface 1", "bonds_angstrom": {"C152": 1.512, "C153": 1.517, "C155": 1.532}, "bond_angles_degrees": [119, 119, 120], "iao_charge": 0.24, "size_check_eV": -0.01}, {"atom": "C155", "which": "0.8 Å from the defect's centre", "place": "1.3 Å into the 4H-SiC from interface 1", "bonds_angstrom": {"C169": 1.532, "Si173": 1.922, "Si172": 1.987, "Si140": 2.033}, "iao_charge": -0.75, "C 1s shift, eV": {"HSE06": 2.35, "r²SCAN": 2.3, "PBEsol": 2.15}, "parts_of_PBEsol's_shift_eV": {"initial_state": 2.23, "final_state": -0.08}, "change_eV": {"HSE06": 1.6, "r²SCAN": 1.58, "PBEsol": 1.45}, "parts_of_PBEsol's_change_eV": {"initial_state": 1.62, "final_state": -0.17}, "size_check_eV": 0.0}, {"atom": "O233", "which": "3.2 Å from the defect's centre", "place": "0.9 Å into the amorphous SiO₂ from interface 1", "bonds_angstrom": {"H183": 1.011, "Si208": 1.765, "Si173": 1.769}, "bond_angles_degrees": [110, 122, 127], "iao_charge": -0.75, "O 1s shift, eV": {"HSE06": 2.68, "r²SCAN": 2.65, "PBEsol": 2.44}, "parts_of_PBEsol's_shift_eV": {"initial_state": 3.0, "final_state": -0.56}, "change_eV": {"HSE06": 3.55, "r²SCAN": 3.51, "PBEsol": 3.33}, "parts_of_PBEsol's_change_eV": {"initial_state": 3.24, "final_state": 0.09}, "size_check_eV": 0.04}], "near_atoms_angstrom": {"C169": [-0.73, -0.21, 0.05], "C155": [0.74, 0.21, -0.05], "C152": [-1.09, -1.67, -0.06], "C153": [-1.82, 0.84, -0.1], "Si140": [0.96, 0.28, -2.07], "Si173": [1.3, 2.0, 0.37], "Si172": [2.23, -0.95, 0.54], "C124": [-0.72, -0.2, -2.71], "Si137": [-1.15, -1.89, -2.07], "Si138": [-1.99, 1.02, -2.09], "Si170": [-1.56, 2.69, 0.43], "Si177": [0.13, -3.1, 0.52], "O233": [1.08, 2.07, 2.12], "H183": [1.13, 1.24, 2.7], "C154": [1.85, -2.66, -0.07], "C158": [0.1, 3.26, -0.17], "O234": [2.41, -0.82, 2.17], "Si166": [-2.87, -2.34, 0.41], "Si167": [-3.66, 0.48, 0.52]}, "PBEsol's initial-state changes of the near atoms' lines, with no hole, eV": {"C169 1s": 2.39, "C155 1s": 1.62, "C152 1s": 1.41, "C153 1s": 1.44, "Si140 2p": 1.22, "Si173 2p": 1.7, "Si172 2p": 1.08, "C124 1s": 0.93, "Si137 2p": 1.15, "Si138 2p": 1.16, "Si170 2p": 1.08, "Si177 2p": 0.99, "O233 1s": 3.24, "C154 1s": 0.83, "C158 1s": 1.07, "O234 1s": 1.12, "Si166 2p": 0.92, "Si167 2p": 0.93}}], "agreement_of_the_functionals_on_the_changes": {"margin": 0.1, "all methods": {"on_each_atom's_sign": {"agree": 2, "disagree": 0}, "on_each_pair's_order": {"agree": 1, "disagree": 0}}, "r²SCAN against HSE06": {"on_each_atom's_sign": {"agree": 2, "disagree": 0}, "on_each_pair's_order": {"agree": 1, "disagree": 0}, "mean_difference": -0.03, "mean_absolute_difference_as_percent_of_the_mean_size": 1.2, "mean_absolute_difference_in_changes_between_atoms_as_percent_of_their_mean_size": 1.0}, "PBEsol against HSE06": {"on_each_atom's_sign": {"agree": 2, "disagree": 0}, "on_each_pair's_order": {"agree": 1, "disagree": 0}, "mean_difference": -0.185, "mean_absolute_difference_as_percent_of_the_mean_size": 7.2, "mean_absolute_difference_in_changes_between_atoms_as_percent_of_their_mean_size": 3.6}}, "median minutes for one hole on 32 CPUs, with each functional starting from the last one's orbitals": {"PBEsol": 3.1, "r²SCAN": 3.9, "HSE06": 18.3}, "run_times": ["single points of the ground state in VASP, in PBEsol, then r²SCAN, then HSE06, 2 runs (280 atoms): 1,542 to 2,374 s each on 32 vCPUs (AMD EPYC).", "single points with a core hole in VASP, in PBEsol, then r²SCAN, then HSE06, 9 runs (280 atoms): 716 to 1,984 s each on 32 vCPUs (AMD EPYC, Intel Xeon).", "single points with a core hole in VASP, in PBEsol, then r²SCAN (280 atoms): 780 s on 32 vCPUs (AMD EPYC).", "single points with a core hole and no empty bands in VASP, from PBEsol's ground state, in PBEsol, then r²SCAN (280 atoms): 545 s on 32 vCPUs (AMD EPYC)."]}